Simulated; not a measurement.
{"formula": "Cs3CaMg2Br9", "space_group": "P-3m1", "property": "relaxed structure and formation energy", "method": {"name": "r²SCAN+rVV10", "program": "dft"}, "notes": ["A learned potential took the relaxation's first steps, and DFT finished it. No distortion of lower symmetry was looked for, except any that an order of spins or orbitals brings, so the crystal may be unstable against one.", "The hull is built from a list of measured and predicted phases of these elements, in the same method. Most of those were relaxed by a learned potential and then loosely by DFT, which in a few left the potential's cell as it was.", "A label such as Cs1 counts that element's sites, in the structure's order.", "The formation energy is relative to bcc Cs, fcc Ca, hcp Mg and solid Br₂.", "Our list of phases has no other structure of this formula, so none was compared.", "The gap of a halide in r²SCAN+rVV10 is typically 25 to 35% too narrow, by our tests."], "structure": {"cell": {"a": 7.694, "c": 9.437}, "sites": [["Cs", "1a", 0, 0, 0], ["Cs", "2d", "1/3", "2/3", 0.3318], ["Ca", "1b", 0, 0, 0.5], ["Mg", "2d", "1/3", "2/3", 0.8401], ["Br", "3e", 0.5, 0, 0], ["Br", "6i", 0.1723, 0.8277, 0.6752]], "relaxed_in": "r²SCAN+rVV10", "before_relaxation": {"source": "a calculated one from the Alexandria database", "space_group": "P-3m1", "cell": {"a": 7.844, "c": 9.623}, "sites": [["Cs", "1a", 0, 0, 0], ["Cs", "2d", "1/3", "2/3", 0.3306], ["Ca", "1b", 0, 0, 0.5], ["Mg", "2d", "1/3", "2/3", 0.8397], ["Br", "3e", 0.5, 0, 0], ["Br", "6i", 0.1724, 0.8276, 0.6753]]}}, "values": {"formation_energy_eV_per_atom": -2.007, "energy_above_hull_meV_per_atom": 16, "cohesive_energy_eV_per_atom": 3.44, "band_gap_eV": 4.32, "gap_is_direct": false, "least_direct_gap_eV": 4.48, "density_g_per_cm3": 4.14, "volume_Å3_per_atom": 32.26, "magnetic_order": "none", "dimensions_of_bonding": 3, "is_polar": false, "nearest_neighbours_Å": {"Mg–Br": 2.65, "Ca–Br": 2.83, "Cs–Br": 3.83}, "neighbours": {"Cs1": "12 Br (6 at 3.83 and 6 at 3.85 Å) [CsBr₁₂ cuboctahedron]", "Cs2": "12 Br (3 at 3.84, 6 at 3.85 and 3 at 3.89 Å) [CsBr₁₂ cuboctahedron]", "Ca": "6 Br at 2.83 Å [CaBr₆ octahedron]", "Mg": "6 Br (3 at 2.65 and 3 at 2.69 Å) [MgBr₆ octahedron]", "Br1": "2 Mg at 2.69 Å (180° apart) and 4 Cs (2 at 3.84 and 2 at 3.85 Å)", "Br2": "1 Mg at 2.65 Å, 1 Ca at 2.83 Å and 4 Cs (1 at 3.83, 2 at 3.85 and 1 at 3.89 Å)"}, "lowest_mixture_of_other_formulas": [{"formula": "CsMgBr3", "space_group": "P6_3/mmc", "share_of_atoms": 0.667, "formation_energy_eV_per_atom": -1.908, "structure_is_from": "the Materials Project"}, {"formula": "CsCaBr3", "space_group": "Pm-3m", "share_of_atoms": 0.333, "formation_energy_eV_per_atom": -2.254, "structure_is_from": "the Materials Project"}], "energy_above_that_mixture_meV_per_atom": 16}, "notes_on_the_results": {"notes": ["Through its 6 Br, Ca shares corners with 6 Mg. Through its 6 Br, Mg shares corners with 3 Ca and 3 Mg (Mg–Br–Mg 180°). That count leaves out Cs.", "No moments survive from a start with parallel spins.", "The band gap is indirect, from A to Γ. The least direct gap lies at Γ."], "on_the_method": {"known_error": "On compounds with a large volume per atom in our tests, it missed measured formation enthalpies by 0.06 eV per atom and volumes by 1.7% on average. Its competing phases and elements may have used any of our builds. Put on one zero, their energies agreed within 0.13 meV per atom in nine of ten, but about one magnetic run in fifty ended in another state."}}, "run_times": {"relaxation_and_ground_state": ["The learned potential PET-MAD, first guess at the structure, which DFT may not use (15 atoms): 15 s on 4 vCPUs (AMD EPYC).", "r²SCAN+rVV10 single point, 2 runs (15 atoms): 26 s (18 k-points, spin-polarised) and 26 s (100 k-points) on 4 vCPUs (Intel Xeon).", "r²SCAN+rVV10 relaxation (15 atoms, 18 k-points, 5 steps): 30 s on 4 vCPUs (Intel Xeon).", "r²SCAN+rVV10 single point with band energies (15 atoms, 18 k-points, bands at 24 k-points): 3 s on 16 vCPUs (AMD EPYC).", "r²SCAN+rVV10 single point with band energies (15 atoms, 18 k-points, bands at 6 k-points): 15 s on 4 vCPUs (Intel Xeon).", "Together these used 8.3 vCPU-minutes."]}}